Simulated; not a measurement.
{"formula": "Mg3CdTe4", "space_group": "P-4m2", "property": "Bader charges", "method": {"name": "r²SCAN+rVV10, with Bader's analysis of the density", "program": "our DFT code", "known_error": "In our tests on over 100 crystals, our DFT code's and VASP's mean charges of an element differed by 0.01 e in the median, and by about 0.3 e at most, in perchlorates, where our DFT code's match a calculation with all the electrons."}, "notes": ["Sites are numbered by element in the order of the structure's list, and are given only where an element's atoms differ by 0.05 e or more.", "A Bader charge is not an oxidation state: in a salt it's usually smaller, and in an alloy it also counts how the atoms share the space.", "Our own script averages the atoms' charges, and gives any maximum of the density on a bond between two like atoms of a non-metal or metalloid to those atoms.", "The values leave out spin–orbit coupling.", "The remaining notes are on the crystal's structure and ground state.", "The gap in r²SCAN+rVV10 is typically 20 to 30% too narrow, by our tests.", "With spin–orbit coupling a gap in r²SCAN+rVV10 is usually too narrow, so it needn't be nearer the real one than the gap without."], "structure": {"cell": {"a": 4.57, "c": 12.902}, "sites": [["Mg", "1a", 0, 0, 0], ["Mg", "2f", 0.5, 0.5, 0.2482], ["Cd", "1d", 0, 0, 0.5], ["Te", "2g", 0, 0.5, 0.1242], ["Te", "2g", 0, 0.5, 0.6286]], "relaxed_in": "r²SCAN+rVV10", "starting_structure": "a calculated one, made by putting other elements into a structure from the Materials Project or the Crystallography Open Database and relaxing it with the learned potential PET-OMat"}, "values": {"mean_charges_e": {"Mg": 1.6, "Cd": 0.62, "Te": -1.36}, "charges_of_unlike_sites_e": {"Te1": -1.6, "Te2": -1.11}, "mean_basin_volumes_Å3": {"Mg": 7.6, "Cd": 24.4, "Te": 55.5}}, "ground_state": {"method": "r²SCAN+rVV10", "program": "our DFT code", "energy_above_hull_meV_per_atom": 2, "magnetic_order": "none"}, "run_times": {"this_property": ["Our DFT code, r²SCAN+rVV10 single point with Bader charges (8 atoms, 128 k-points): 30 s on 4 vCPUs (Intel Xeon)."]}}